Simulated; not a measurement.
{"formula": "Sc8CoAg2", "space_group": "C2/m", "property": "electric field gradients and quadrupole couplings", "method": {"name": "r²SCAN", "program": "dft", "known_error": "In our tests on 74 crystals, none a known magnet or with a U, 83 quadrupole couplings lay typically 10% from the measured ones, but small ones can be far off, and in four salts with nearly degenerate d orbitals Fe's Mössbauer splittings were mostly 1.6 to 3 times too large."}, "notes": ["The gradients are for atoms at rest. Vzz is the tensor's principal value of largest size. A coupling is the size of eQVzz/h, for the isotope's tabulated quadrupole moment Q (Stone, IAEA, INDC(NDS)-0833, 2021). A site's number counts its element's sites in the structure's order.", "The gradients are those of the magnetic state, whose order, uneven filling of the orbitals or slight distortion can give a site a gradient or an asymmetry that the structure's symmetry forbids. Where it makes a site's atoms differ, the largest is given. An NQR line leaves out the hyperfine field of that order, which would split it.", "The remaining notes are on the crystal's structure and ground state.", "r²SCAN puts the magnetic metals Cr, Fe and Co too low in energy beside many of their compounds, so one that has been made can seem unstable, most of all where that element is among its competing phases.", "r²SCAN can give a metal moments that are too large, or that the real one lacks, and can choose the wrong order."], "caution": "Some of these results are doubtful; see the notes after them.", "values": {"sites": {"Sc1": {"Vzz_1e21_V_per_m2": -2.11, "asymmetry": 0.43, "Vzz_axis": "towards a neighbouring Co", "isotope": "45Sc", "quadrupole_coupling_size_MHz": 11.2, "highest_NQR_line_MHz": 2.36}, "Sc2": {"Vzz_1e21_V_per_m2": -1.97, "asymmetry": 0.15, "Vzz_axis": "along a (towards a neighbouring Co)", "isotope": "45Sc", "quadrupole_coupling_size_MHz": 10.5, "highest_NQR_line_MHz": 2.24}, "Sc3": {"Vzz_1e21_V_per_m2": -0.76, "asymmetry": 0.88, "Vzz_axis": "towards a neighbouring Ag", "isotope": "45Sc", "quadrupole_coupling_size_MHz": 4.06, "highest_NQR_line_MHz": 0.799}, "Sc4": {"Vzz_1e21_V_per_m2": 1.45, "asymmetry": 0.22, "Vzz_axis": "at 87° to its shortest bond (to Ag)", "isotope": "45Sc", "quadrupole_coupling_size_MHz": 7.7, "highest_NQR_line_MHz": 1.64}, "Co": {"Vzz_1e21_V_per_m2": -3.36, "asymmetry": 0.49, "isotope": "59Co", "quadrupole_coupling_size_MHz": 34.2, "highest_NQR_line_MHz": 7.14}, "Ag": {"Vzz_1e21_V_per_m2": -8.75, "asymmetry": 0.35}}}, "structure": {"cell": {"a": 15.973, "b": 4.872, "c": 6.363, "beta": 109.09}, "sites": [["Sc", "4i", 0.0934, 0, 0.4301], ["Sc", "4i", 0.1585, 0, 0.9606], ["Sc", "4i", 0.3037, 0, 0.7091], ["Sc", "4i", 0.4748, 0, 0.2078], ["Co", "2a", 0, 0, 0], ["Ag", "4i", 0.3174, 0, 0.2961]], "relaxed_in": "r²SCAN", "starting_structure": "a calculated one from the Alexandria database"}, "ground_state": {"method": "r²SCAN", "program": "dft", "energy_above_hull_meV_per_atom": 17, "magnetic_order": "ferromagnetic", "kind_of_order_is_decided_in_this_method": false}, "notes_on_the_results": {"notes": ["At Co and Ag, a coarser mesh of k-points may change the gradient by up to a quarter, or by 0.04 × 10²¹ V/m² where it is small.", "Where the asymmetry is near 1, Vzz's sign and axis say little.", "The remaining notes are on the crystal's structure and ground state.", "The magnetic order is undecided, since the lowest states are too close to rank with confidence."]}, "run_times": {"this_property": ["r²SCAN single point with electric field gradients, 2 runs (11 atoms, spin-polarised): 3.0 min (400 k-points) and 5.0 min (960 k-points) on 16 vCPUs (Intel Xeon)."]}}